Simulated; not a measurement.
{"formula": "Ho2Sn2O7", "space_group": "Fd-3m", "property": "lattice thermal conductivity", "of": {"temperature_K": 300}, "method": {"name": "the phonons' Boltzmann equation with three-phonon, four-phonon and isotope scattering, and wave-like tunnelling between branches, on forces from r²SCAN", "program": "Our DFT code, phono3py 4.13 and FourPhonon 1.3, with our own scripts for the force constants", "known_error": "In our test of r²SCAN near 300 K on 44 crystals that are bonded in three dimensions, it lay typically 13% above single crystals' measured values and 50% above polycrystals', and one in ten was off by a factor of 2."}, "notes": ["The crystal is taken as perfectly ordered, and any mixing of its elements on one kind of site, as in a solid solution, would usually lower the conductivity, and greatly if their masses differ widely.", "The conductivity is a mean over directions, for the perfect lattice as it is at 0 K, whether or not that survives to this temperature.", "The force constants were fitted to the forces in 32 randomly displaced supercells, with Born charges found by perturbation theory in our DFT code with r²SCAN.", "The strongest bonds set the cubic forces' share, which says little of a loosely held atom.", "The carriers' medians are weighted by the heat that each mode carries, and that of the free path needn't be the product of the other two. These medians follow whichever modes still carry the heat, so more scattering can raise them.", "Branches are counted from the lowest at each wavevector.", "The phonons' mesh has 343 wavevectors, and a listed mode's share of the heat is that of all its equivalent wavevectors together. The modes nearest Γ also stand for the longer waves that the mesh misses, so their shares, and those of the lowest frequencies, depend on the mesh. The four-phonon rates are sampled at random, so the lifetime and share of a mode that is scattered mostly that way can be far off.", "Tunnelling between branches is in the conductivity, and is left out of the shares of the heat and of the medians.", "The 4f levels of Ho, which scatter phonons and hold heat in a real crystal, are left out.", "Wavevectors q are in the reciprocal axes of the conventional cell.", "Our tests of these vibrations against measurement had no crystal with a partly filled 4f shell in the core.", "The values leave out spin–orbit coupling.", "The remaining notes are on the crystal's structure and ground state.", "Ho is calculated as trivalent, with its 4f electrons held in the core, so their moment and levels are left out. Its PAW file is pslibrary's, regenerated with an added f projector that was set by agreement with VASP.", "The gap in r²SCAN is usually too narrow, but the 4f levels that are left out, above all Pr's and Tb's, can really lie inside a wide gap, and make the real one narrower still.", "The ground state's values with spin–orbit coupling are our DFT code's without it, plus the changes that VASP finds in r²SCAN, since our DFT code can't add it with our PAW files that hold 4f electrons in the core."], "structure": {"origin_choice": 2, "cell": {"a": 10.355}, "sites": [["Ho", "16c", 0, 0, 0], ["Sn", "16d", 0.5, 0.5, 0.5], ["O", "8a", 0.125, 0.125, 0.125], ["O", "48f", 0.4112, 0.125, 0.125]], "relaxed_in": "r²SCAN", "starting_structure": "a calculated one from the Materials Project"}, "values": {"conductivity_W_per_m_K": 3.3, "isotopically_pure_conductivity_W_per_m_K": 3.3, "conductivity_in_100_nm_grains_W_per_m_K": 2.2, "frequency_below_which_heat_is_carried_in_100_nm_grains_cm-1": {"50%": 67, "90%": 280}, "percent_of_heat_by_the_lowest_three_branches_in_100_nm_grains": 51, "lattice_thermal_diffusivity_mm2_per_s": 1.3, "isochoric_heat_capacity_MJ_per_m3_K": 2.55, "heat_carriers": {"median_free_path_nm": 57, "median_speed_km_per_s": 3.4, "median_lifetime_ps": 11, "percent_of_heat_capacity_that_carries_half_the_heat": 0.24}, "frequency_below_which_heat_is_carried_cm-1": {"50%": 48, "90%": 220}, "percent_of_heat_by_frequency_cm-1": {"0 to 50": 55, "50 to 100": 23, "100 to 150": 7, "150 to 200": 4, "200 to 250": 4, "250 to 300": 2, "300 to 350": 1, "350 to 400": 1, "over 400": 4}, "percent_of_heat_by_branch": {"1": 24, "2": 25, "3": 19, "4": 1, "5": 1, "6": 7, "7 to 66": 23}, "modes_that_carry_the_most_heat": [{"branch": 1, "at": "q = (1/7, 1/7, 1/7)", "equivalent_wavevectors": 8, "frequency_cm-1": 29, "speed_km_per_s": 3.4, "lifetime_ps": 57, "percent_of_heat": 14.5}, {"branch": 2, "at": "q = (1/7, 1/7, 1/7)", "equivalent_wavevectors": 8, "frequency_cm-1": 29, "speed_km_per_s": 3.4, "lifetime_ps": 57, "percent_of_heat": 14.5}, {"branch": 3, "at": "q = (1/7, 1/7, 1/7)", "equivalent_wavevectors": 8, "frequency_cm-1": 49, "speed_km_per_s": 6.0, "lifetime_ps": 13, "percent_of_heat": 10.5}, {"branch": 3, "at": "q = (2/7, 0, 0)", "equivalent_wavevectors": 6, "frequency_cm-1": 58, "speed_km_per_s": 5.9, "lifetime_ps": 11, "percent_of_heat": 6.1}, {"branch": 6, "at": "q = (3/7, 1/7, 1/7)", "equivalent_wavevectors": 24, "frequency_cm-1": 89, "speed_km_per_s": 4.5, "lifetime_ps": 3.8, "percent_of_heat": 3.7}, {"branch": 2, "at": "q = (2/7, 2/7, 0)", "equivalent_wavevectors": 12, "frequency_cm-1": 45, "speed_km_per_s": 2.8, "lifetime_ps": 18, "percent_of_heat": 3.7}, {"branch": 1, "at": "q = (2/7, 0, 0)", "equivalent_wavevectors": 6, "frequency_cm-1": 31, "speed_km_per_s": 3.2, "lifetime_ps": 21, "percent_of_heat": 3.4}, {"branch": 2, "at": "q = (2/7, 0, 0)", "equivalent_wavevectors": 6, "frequency_cm-1": 31, "speed_km_per_s": 3.2, "lifetime_ps": 21, "percent_of_heat": 3.4}], "heat_capacity_weighted_anharmonic_linewidth_percent_of_frequency": 3.9, "cubic_forces_at_classical_thermal_displacements_percent_of_harmonic": 13, "four_phonon_percent_of_heat_carrying_phonons_scattering": 16, "tunnelling_percent_of_conductivity": 16}, "ground_state": {"method": "r²SCAN", "program": "our DFT code", "energy_above_hull_meV_per_atom": 0, "magnetic_order_without_4f_moments": "none"}, "notes_on_the_results": {"notes": ["The conductivity would be 20% higher without four-phonon scattering, and unchanged in the relaxation-time approximation.", "Our own correction for the longest sound waves, which phono3py's mesh samples poorly, gives 19% of the conductivity.", "The grains' walls are taken to scatter every phonon. The conductivity in grains includes 0.52 W/(m K) of tunnelling, which was calculated again with the walls' scattering added to the modes' widths.", "Tunnelling isn't calculated again for the mean values without four-phonon scattering and with one isotope of each element, but is held at 0.52 W/(m K).", "By the fitted force constants, the lowest optical mode at Γ is 60 cm⁻¹, with 99% of its kinetic energy on Ho; and the lowest mode of the waves that double the cell, at L, is 61 cm⁻¹, moving the atoms mostly across the wavevector, with 100% of its kinetic energy on Ho. A mode can be low because its atoms are heavy, so these shares needn't show which atom is held most loosely.", "A separate calculation of its harmonic spectrum, by frozen waves, found no imaginary mode at its own wavevectors."]}, "run_times": {"this_property": ["Drawing of randomly displaced supercells: 1 s on 4 vCPUs (Intel Xeon).", "Our DFT code, r²SCAN single point, 22 runs: from 13 s (88 atoms, 2 k-points) to 3.1 min (110 atoms, 2×2×2 k-mesh) on 4 vCPUs, summing to 15 min.", "Our DFT code, r²SCAN single point (110 atoms, 2×2×2 k-mesh): 3 s on one H100 GPU.", "Our DFT code, r²SCAN single point, 13 runs: from 9 s (110 atoms, 2 k-points) to 17 s (110 atoms, 4 k-points) on 16 vCPUs, summing to 2.6 min.", "Our DFT code, r²SCAN DFPT permittivity and Born charges with their ground state (22 atoms, 4×4×4 k-mesh, 4×4×4 k-mesh for the field's response in a reduced basis): 4.7 min on 4 vCPUs (Intel Xeon 6975P-C).", "phono3py and FourPhonon, phonon Boltzmann transport with three-phonon scattering and randomly sampled four-phonon processes, after a fit of force constants to given forces (22 atoms, 343 three-phonon q-points): 91 s on 16 vCPUs (AMD EPYC).", "Together these used 2.4 vCPU-hours and 3 s of an H100."]}}